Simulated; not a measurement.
{"formula": "KUGeO5", "space_group": "C2/c", "property": "magnetic ground state among collinear orders", "method": {"name": "r²SCAN+U (U = 1 eV on uranium)", "program": "dft", "known_error": "On oxides and halides of Ce and uranium we have tested it on only two measured magnets, which are too few to give its error."}, "notes": ["The moments are spins alone, and a site's is that within a sphere whose radius is about 0.4 of its atom's shortest bond.", "The values with spin–orbit coupling rest on a further run, with no atom moved and the spins started along c. All the others leave it out. A small change in an actinide's spin doesn't show that the coupling matters little.", "The moments on uranium are the spins alone, without the orbital moment, which opposes the spin and is usually as large or larger. The real moments on uranium, and their order, may be quite different, or they may vanish.", "In our tests on UO₂, CeO₂ and CeF₃, the gap in r²SCAN+U was about 1 to 3 eV too narrow (against the measured gaps in Chen and Kaltsoyannis, J. Phys. Chem. C 126, 11426, 2022; Lukens et al., Chemical Science, 2023; and Itoh et al., Journal of Luminescence, 2009).", "With spin–orbit coupling a gap in r²SCAN+U is usually too narrow, so it needn't be nearer the real one than the gap without."], "caution": "Some of these results are doubtful; see the notes after them.", "values": {"magnetic_order": "antiferromagnetic", "kind_of_order_is_decided_in_this_method": true, "net_moment_μB_per_formula_unit": 0.0, "site_moments_μB": {"U": [0.89, -0.89]}, "with_spin_orbit": {"sizes_of_spin_moments_μB": {"U": 0.83}}, "without_it_on_the_same_k_points": {"sizes_of_spin_moments_μB": {"U": 0.89}}, "list_of_orders": [{"order": "spins opposed in all of the U–U pairs at 3.97 Å and all at 6.06 Å", "energy_meV_per_magnetic_atom": -5.2}, {"order": "spins opposed in all of the U–U pairs at 3.97 Å and half at 6.06 Å", "energy_meV_per_magnetic_atom": -5.0}, {"order": "the ground state's order (spins opposed in all of the U–U pairs at 3.97 Å and none at 6.06 Å)", "energy_meV_per_magnetic_atom": -5.0}, {"order": "spins opposed in half of the U–U pairs at 3.97 Å and all at 6.06 Å", "energy_meV_per_magnetic_atom": -2.6}, {"order": "parallel spins", "energy_meV_per_magnetic_atom": 0}]}, "structure": {"cell": {"a": 7.327, "b": 9.648, "c": 7.947, "beta": 114.98}, "sites": [["K", "4e", 0, 0.3342, 0.25], ["U", "4a", 0, 0, 0], ["Ge", "4e", 0, 0.6861, 0.25], ["O", "4e", 0, 0.0663, 0.25], ["O", "8f", 0.089, 0.2079, 0.6196], ["O", "8f", 0.1913, 0.4249, 0.898]], "relaxed_in": "r²SCAN+U (U = 1 eV on uranium)", "starting_structure": "a calculated one from the Alexandria database"}, "ground_state": {"method": "r²SCAN+U", "program": "dft", "energy_above_hull_meV_per_atom": 5}, "notes_on_the_results": {"notes": ["By their coarse meshes of k-points, the list's energies can be several meV off.", "Spins are opposed in all of the U–U pairs at 3.97 Å. The spins form alternating (001) layers, 3.6 Å apart. The pairs that O bridges at over 140° are U–O–U at 3.97 Å (144°), all opposed.", "This is the lowest state found from nine collinear starts. The list's distances and energies, per U, are from rougher runs with fewer k-points, on the structure relaxed from parallel spins. With the full k-points, and relaxed only where that promised a gain, this state lies 5.0 meV per U below parallel spins. Relaxing this order promised next to no gain, so its structure is the one to which the parallel start relaxed. The order that is lowest in the list has no final run to set against this one, so the pattern of the opposed spins is in doubt. The list leaves out further states, from −2.4 up.", "The electrons with a U may settle in several states, and this is the lowest that a search found in this cell."]}}